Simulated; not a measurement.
{"fragment": "Cl", "formula": "Cl", "covered_by": "Cl*, 8 in the cell, or 8.2 a nm²", "face": "CsCl-type RuSi(110)", "about": "Part of a network of reactions for the thermal atomic layer deposition of RuSi on itself. The slab was cut from the crystal at rev-vdW-DF2's lattice (a = 2.931 Å), and is 6.3 Å thick, with its lowest 50% of atoms held and Ru and Si outermost. In rev-vdW-DF2 it had the lowest surface energy of 8 endings of 5 low-index faces that aren't polar, each in its smallest cell, at chemical potentials midway between those of the film's equilibria with its two neighbouring solids. In rev-vdW-DF2's tests of this slab with Cl, CO and an adatom, a finer k-mesh than the energies' moved an energy of adsorption by up to 0.03 eV (1.5%), a wider cell (where the site was the same) by 0.02 eV (1.1%), and more held layers by 0.04 eV (2.2%), where the percentages are of those energies' mean size. The film is taken to be this form of the crystal, though it may grow in another, or be amorphous.", "method": "Plane-wave PAW DFT in our DFT code. rev-vdW-DF2 made the structures and vibrations, from starts that learned potentials proposed, and r²SCAN+rVV10, optB88-vdW and RPBE are single points on those structures. optB88-vdW is close kin to rev-vdW-DF2, so their agreement shows little. RPBE has no dispersion, so it binds large fragments too weakly, to the slab and to each other. A star marks what is adsorbed. Energies are electronic, with no zero-point energy unless they say so. PET-MAD ran with D3 dispersion. The slab is Ru32Si32, with its lowest 32 atoms held, in a cell of 0.97 nm² by 22.5 Å, with a dipole correction. Its k-mesh is 2×2 shifted for structures and 3×3 for energies, which are extrapolated from a Gaussian smearing of 0.2 eV. Each energy had a search for lower electronic states. rev-vdW-DF2's also tested for a magnet, and the other methods have spin only where it found one. In a bond or a structure the slab's atoms are marked (s) and the layer's (l), and z is from the slab's highest atom under the layer alone. Atoms count as bonded within 1.22 times the sum of their covalent radii plus 0.1 Å, and hollows of different stacking aren't told apart. Wavenumbers are with the slab held still, so by the reduced mass the stretch of a bond to one of its atoms is too low, by up to about half where that atom is much the lighter. The layer is held still too, so the stretch of a heavy atom's bond to one of its light atoms can be several times too low. The layer's copies are spectators, and whatever the equation names is added to them. Every structure has that same count, which stay whole on the slab but are arranged anew, and its energy is taken against the layer alone, as its own search arranged it, which needn't be the lowest way. What is added can squeeze the spectators into the rest of a small cell, which can cost more than on a wide face at this coverage. Only a metal atom that is added, bare or in a complex, may bond to spectators, and not if one of its ligands is their like. Any other bond to one counts as another species, and so as another step. Whether such a layer would form, or last at a process's temperature, isn't tested here.", "the_layer_alone_in_rev-vdW-DF2": {"copies_by_their_bonds": {"Cl to 1 Ru": 2, "Cl to 2 Ru and 1 Si": 2, "Cl to 1 Ru and 1 Si": 2, "Cl to 1 Si": 2}}, "known_errors": ["Against 9 binding energies of H, O and small molecules on Ru, Rh and Ir, derived from measurements, the mean absolute error was 0.33 eV (29% of the mean size) in rev-vdW-DF2, 0.49 (43%) in r²SCAN+rVV10, 0.33 (29%) in optB88-vdW and 0.29 (25%) in RPBE. In rev-vdW-DF2, all of them were too strong. RPBE's error is mostly that of NH₃ and two alkanes, which it binds too weakly or not at all. In rev-vdW-DF2, 7 differences between them of over 0.2 eV (0.61 on average) were 25% off, and 100% had the right sign. So rev-vdW-DF2 missed our pass mark (0.2 eV and 25%, with differences under 50% off and 85% right in sign). Trends between faces are barely tested. No measured case had a halogen, a precursor or a large ligand, or was on Mo or a compound.", "That check is of clean faces. Among spectators only two values were checked, water's binding among O on Ru and CO's barrier to burning among O on Rh (with 0.44 of a layer, against the measured 0.5), and the mean absolute error was 0.18 eV (20% of the mean size) in rev-vdW-DF2, 0.33 (37%) in r²SCAN+rVV10, 0.18 (21%) in optB88-vdW and 0.27 (30%) in RPBE. These are too few for a pass.", "A lower arrangement may exist. A fragment that is no step's reactant has seldom had such a start.", "Of 161 random states and tops on covered faces, a search twice as long from another seed found one lower by over 0.1 eV for 29 (18%), by 1.12 eV at most, and only a higher one for 25. It found one for 1 of the 2 that had none.", "In 14 random cases with no spin in the narrower cells, VASP's r²SCAN+rVV10 gave the saddles' heights over their two ends within 0.008 eV of this program's on average (1.0% of their mean size), and 0.04 eV at worst."], "search": "The learned potential PET-MAD relaxed 128 starts, and then 64 changes to the lowest. Some were set aside, as it bonded to a spectator (9 starts). Another learned potential relaxed the lowest again. DFT relaxed 6 of the proposed structures.", "reaction": "Cl(g) → Cl*", "its_energy_eV": {"covered": {"rev-vdW-DF2": -2.33, "r²SCAN+rVV10": -2.3, "optB88-vdW": -2.28, "RPBE": -1.48, "range": "0.85 eV, 41% of their mean size (0.05 eV without RPBE)", "signs": "agree"}, "clean": {"rev-vdW-DF2": -3.04, "r²SCAN+rVV10": -3.07, "optB88-vdW": -2.99, "RPBE": -2.52}}, "rise_from_the_clean_face_eV": {"rev-vdW-DF2": 0.71, "r²SCAN+rVV10": 0.77, "optB88-vdW": 0.7, "RPBE": 1.04, "range": "0.34 eV, 42% of their mean size (0.07 eV without RPBE)", "signs": "agree"}, "in_rev-vdW-DF2": {"bonded": "Cl to 1 Ru and 1 Si", "bonded_on_the_clean_face": "Cl to 2 Ru", "bonds_to_the_slab_Å": {"Cl1–Si(s)": [2.2], "Cl1–Ru(s)": [2.62]}, "bader_charge_e": -0.59, "work_function_eV": {"the_layer_alone": 6.13, "with_it": 5.95}, "wavenumbers_cm-1": "143 153 270", "to_the_nearest_spectators_Å": ["Cl1–Cl(l) 3.20", "Cl1–Cl(l) 3.30", "Cl1–Cl(l) 3.34"], "structure_Å": "Cl1 0.00 0.00 1.41; Si(s) -1.06 0.18 -0.51; Ru(s) 1.45 -0.03 -0.77; Cl(l) 1.61 2.76 1.35; Cl(l) -3.28 0.17 1.68; Cl(l) 1.99 -2.63 1.97"}, "notes_on_the_results": {"doubts": ["Cl*, with the layer, moves an atom of the slab by about 0.76 Å, so it doesn't simply lie on the face as that was cut."]}, "run_times": ["a search for a fragment's layers with the learned potential PET-MAD (80 atoms): 1,948 s on 16 vCPUs (AMD EPYC).", "anneals by molecular dynamics, and relaxations with a learned potential, and not DFT, 2 runs (72 to 73 atoms): 95 to 99 s each on one shared H100.", "relaxations with a learned potential, and not DFT, 3 runs (72 to 73 atoms): 2 s each on one shared H100.", "rev-vdW-DF2 relaxation of a slab in our DFT code, 15 runs (72 to 73 atoms): 29 to 133 s each on 16 vCPUs (AMD EPYC, Intel Xeon).", "rev-vdW-DF2 single point on a slab in our DFT code, with a search for lower electronic states, 4 runs (72 to 73 atoms): 23 to 271 s each on 16 vCPUs (AMD EPYC, Intel Xeon).", "a search for a fragment's poses with the learned potential PET-MAD (65 atoms): 47 s on 16 vCPUs (AMD EPYC).", "a search for a fragment's poses among spectators with the learned potential PET-MAD (73 atoms): 643 s on 16 vCPUs (Intel Xeon).", "r²SCAN+rVV10 single point on a slab in our DFT code, with a search for lower electronic states, 2 runs (72 to 73 atoms): 105 to 116 s each on 16 vCPUs (AMD EPYC).", "optB88-vdW single point on a slab in our DFT code, with a search for lower electronic states, 2 runs (72 to 73 atoms): 42 to 45 s each on 16 vCPUs (AMD EPYC, Intel Xeon).", "RPBE single point on a slab in our DFT code, with a search for lower electronic states, 2 runs (72 to 73 atoms): 20 to 35 s each on 16 vCPUs (AMD EPYC).", "rev-vdW-DF2 force constants of an adsorbate by finite differences in our DFT code (73 atoms): 186 s on 16 vCPUs (Intel Xeon)."]}